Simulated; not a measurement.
{"formula": "C3H7CdNO6", "space_group": "Pna2_1", "property": "band gap", "method": {"name": "HSE06, without phonons or spin–orbit coupling, but for the values that name the coupling", "program": "dft"}, "notes": ["HSE06's band edges were sought on its k-mesh, at points where the ground state's bands lie at or near their edges, and where its own levels pointed to a narrower gap. So a place that symmetry doesn't fix is usually taken from those bands, and is only rough.", "Coordinates of k are in the reciprocal axes of the conventional cell."], "structure": {"cell": {"a": 6.931, "b": 9.485, "c": 10.569}, "sites": [["N", "4a", 0.1643, 0.1353, -0.0029], ["H", "4a", 0.0635, 0.2342, 0.3648], ["H", "4a", 0.0225, 0.1092, 0.0177], ["H", "4a", 0.174, 0.1747, 0.9068], ["H", "4a", 0.1269, 0.7655, 0.0703], ["H", "4a", 0.2185, 0.2046, 0.0623], ["H", "4a", 0.2448, 0.0444, 0.0036], ["H", "4a", 0.1974, 0.9753, 0.3414], ["Cd", "4a", 0.0998, 0.4934, 0.2076], ["C", "4a", 0.0538, 0.7936, 0.7982], ["C", "4a", 0.2051, 0.4676, 0.9236], ["C", "4a", 0.2392, 0.7905, 0.1414], ["O", "4a", 0.0273, 0.4672, 0.9061], ["O", "4a", 0.0803, 0.7122, 0.7052], ["O", "4a", 0.1486, 0.9022, 0.8231], ["O", "4a", 0.17, 0.4031, 0.6237], ["O", "4a", 0.2368, 0.2048, 0.7307], ["O", "4a", 0.2151, 0.9582, 0.5312]], "relaxed_in": "r²SCAN+rVV10", "starting_structure": "a measured one from the Crystallography Open Database"}, "values": {"band_gap_eV": 6.64, "gap_type": "direct", "valence_top_at": "near k = (0, 0.22, 0)", "conduction_bottom_at": "near k = (0, 0.22, 0)", "least_direct_gap_eV": 6.64, "band_gap_with_spin_orbit_eV": 6.64}, "ground_state": {"method": "r²SCAN+rVV10", "program": "dft", "energy_above_hull_meV_per_atom": 101, "band_gap_eV": 5.26, "magnetic_order": "none"}, "notes_on_the_results": {"notes": ["The valence bands are as high at Γ, to within 0.01 eV.", "Spin–orbit coupling doesn't change the gap in r²SCAN on this structure, and so is taken not to change HSE06's."], "on_the_method": {"known_error": "In our tests on 19 crystals other than halides to which it gave over 6 eV, HSE06 missed the measured gap, mostly an edge of absorption, by 0.65 eV on average, and was usually too narrow."}}, "run_times": {"this_property": ["HSE06 single point with band energies (72 atoms, 12 k-points, bands at 9 k-points): 72 s on 32 vCPUs (AMD EPYC).", "r²SCAN single point, 2 runs (72 atoms): 11 s (16 k-points) and 21 s (60 k-points) on 16 vCPUs (AMD EPYC).", "r²SCAN single point with band energies, 2 runs (72 atoms, 16 k-points): 22 s (bands at 13 k-points) and 36 s (bands at 41 k-points) on 16 vCPUs (AMD EPYC).", "r²SCAN+SOC single point with band energies (72 atoms, 16 k-points, with a search for the band edges over many further k-points): 5.0 min on 16 vCPUs (AMD EPYC).", "Together these used 2.4 vCPU-hours.", "Of these, the runs added for a study of the band edges with spin–orbit coupling (methods run: r²SCAN, r²SCAN+SOC) used 1.7 vCPU-hours.", "A calculation may also rest on runs that weren't added for it."]}}